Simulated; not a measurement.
{"formula": "LaHP2O7·3H2O", "space_group": "Aea2", "property": "spin–orbit splittings at the band edges", "method": {"name": "r²SCAN with spin–orbit coupling", "program": "dft", "known_error": "In our tests on 11 semiconductors with no atom heavier than tellurium, r²SCAN's split-off energies were typically 5% under the measured ones (in Carrier and Wei, arXiv:cond-mat/0403409), while its gaps are usually too narrow, and its spin splittings have had only one test against measurement (Sakano et al., arXiv:1205.3005)."}, "notes": ["The bands, and so the gap, were made self-consistent with spin–orbit coupling, with no atom moved.", "The remaining notes are on the crystal's structure and ground state.", "The gap in r²SCAN+rVV10 is typically 20 to 30% too narrow, by our tests."], "values": {"r²SCAN_gap_without_the_coupling_eV": 5.8, "r²SCAN_gap_with_the_coupling_eV": 5.78, "valence_top_at": "Γ", "conduction_bottom_at": "Γ", "valence_spin_splitting_meV": 0, "valence_spin_splitting_coefficient_α_eV_Å": "under 0.05", "conduction_spin_splitting_meV": 1, "conduction_spin_splitting_coefficient_α_eV_Å": "under 0.05"}, "structure": {"cell": {"a": 13.551, "b": 18.19, "c": 6.769}, "sites": [["La", "8b", 0.0701, 0.2077, 0.0026], ["H", "8b", 0.0856, 0.3852, 0.0797], ["H", "8b", 0.0461, 0.3812, 0.861], ["H", "8b", 0.114, 0.0501, 0.772], ["H", "8b", 0.0848, 0.114, 0.6299], ["H", "8b", 0.159, 0.0673, 0.2104], ["H", "8b", 0.2106, 0.1365, 0.2984], ["H", "8b", 0.2612, -0.0362, 0.2015], ["P", "8b", 0.1392, 0.4227, 0.503], ["P", "8b", 0.1648, 0.2694, 0.4958], ["O", "8b", 0.0386, 0.4039, 0.5809], ["O", "8b", 0.0451, 0.3566, 0.9891], ["O", "8b", 0.0968, 0.2559, 0.671], ["O", "8b", 0.0975, 0.273, 0.3146], ["O", "8b", 0.1177, 0.1034, 0.7545], ["O", "8b", 0.1412, 0.4505, 0.2918], ["O", "8b", 0.1477, 0.1182, 0.2499], ["O", "8b", 0.1934, 0.4782, 0.6423], ["O", "8b", 0.2098, 0.3517, 0.5196], ["O", "8b", 0.2475, 0.2201, 0.9792]], "relaxed_in": "r²SCAN+rVV10", "starting_structure": "a measured one from the Crystallography Open Database"}, "ground_state": {"method": "r²SCAN+rVV10", "program": "dft", "energy_above_hull_meV_per_atom": 19, "magnetic_order": "none"}, "notes_on_the_results": {"notes": ["Without the coupling, neither edge is a threefold level that lies clear of the other bands, so no split-off energy is given.", "Spins at the valence edge: the band's two branches lie within 1 meV of each other. Near Γ they have no splitting that is linear in k, or one with a coefficient under 0.05 eV Å.", "Spins at the conduction edge: the band's two branches lie 1.2 meV apart. The edge lies 0.019 Å⁻¹ from Γ, where time reversal makes them meet, and under 1 meV lower than the band there. Near Γ they have no splitting that is linear in k, or one with a coefficient under 0.05 eV Å."]}, "run_times": {"this_property": ["r²SCAN single point, 2 runs (80 atoms): 17 s (12 k-points) and 43 s (48 k-points) on 16 vCPUs (AMD EPYC).", "r²SCAN single point with band energies, 2 runs (80 atoms, 12 k-points): 32 s (bands at 5 k-points) and 2.2 min (bands at 44 k-points) on 16 vCPUs (AMD EPYC).", "r²SCAN+SOC single point with band energies (80 atoms, 12 k-points, with a search for the band edges): 1.8 h on 16 vCPUs (Intel Xeon).", "Together these used 30 vCPU-hours."]}}